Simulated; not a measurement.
{"formula": "Mg5Rh4Cu", "space_group": "P4/mmm", "property": "plasma frequency and Fermi velocity", "method": {"name": "r²SCAN", "program": "The DFT code and BoltzTraP2 26.3.1", "known_error": "In our tests on 28 metals, its plasma frequencies missed the measured ones by 13% in the median and were mostly too high, most of all in the magnets Fe and FeSn, at 1.7 and 2.6 times the measured."}, "notes": ["BoltzTraP2 interpolated the bands from 364 irreducible k-points. The sums over the Fermi surface are at 300 K, without spin–orbit coupling. The plasma frequency is Drude's, unscreened. All electrons are taken to have one mean free path λ, which isn't calculated. Correlations that make electrons heavier are left out."], "values": {"plasma_frequency_eV": 5.64, "rms_fermi_velocity_1e5_m_per_s": 6.8, "resistivity_times_mean_free_path_1e-16_ohm_m2": 11.0, "lowest_plasma_frequency_eV": 5.5, "highest_plasma_frequency_eV": 5.71, "resistivity_times_mean_free_path_along_best_axis_1e-16_ohm_m2": 10.1, "resistivity_times_mean_free_path_along_worst_axis_1e-16_ohm_m2": 13.2}, "structure": {"cell": {"a": 3.125, "c": 15.166}, "sites": [["Mg", "1a", 0, 0, 0], ["Mg", "2g", 0, 0, 0.2005], ["Mg", "2g", 0, 0, 0.397], ["Rh", "2h", 0.5, 0.5, 0.1005], ["Rh", "2h", 0.5, 0.5, 0.3038], ["Cu", "1d", 0.5, 0.5, 0.5]], "relaxed_in": "r²SCAN", "starting_structure": "a calculated one from the Alexandria database"}, "ground_state": {"method": "r²SCAN", "program": "dft", "energy_above_hull_meV_per_atom": 24, "magnetic_order": "none"}, "notes_on_the_results": {"notes": ["The plasma frequency is 5.71 eV in the ab plane and 5.50 along c, with a root mean square of 5.64. On their own k-mesh, these sums have 0.39 states per eV and atom at the Fermi level.", "The resistivity times λ is 10.1 × 10⁻¹⁶ Ω m² in the ab plane and 13.2 along c, with a harmonic mean of 11.0."]}, "run_times": {"this_property": ["r²SCAN single point with band energies (10 atoms, 324 k-points, bands at 63 k-points): 15 s on 4 vCPUs (AMD EPYC).", "r²SCAN single point with band energies, 4 runs (10 atoms, 324 k-points): from 10 s (bands at 144 k-points) to 15 s (bands at 320 k-points) on 16 vCPUs (AMD EPYC), summing to 52 s.", "BoltzTraP2, band interpolation and Boltzmann transport, 3 runs (10 atoms, 11 bands): from 15 s (364 irreducible k-points) to 19 s (63 irreducible k-points) on 4 vCPUs (AMD EPYC), summing to 51 s.", "Together these used 18 vCPU-minutes."]}}